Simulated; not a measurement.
{"formula": "Hf4Zr3In", "space_group": "Immm", "property": "plasma frequency and Fermi velocity", "method": {"name": "r²SCAN", "program": "The DFT code and BoltzTraP2 26.3.1", "known_error": "In our tests on 28 metals, its plasma frequencies missed the measured ones by 13% in the median and were mostly too high, most of all in the magnets Fe and FeSn, at 1.7 and 2.6 times the measured."}, "notes": ["BoltzTraP2 interpolated the bands from 484 irreducible k-points. The sums over the Fermi surface are at 300 K, without spin–orbit coupling. The plasma frequency is Drude's, unscreened. All electrons are taken to have one mean free path λ, which isn't calculated. Correlations that make electrons heavier are left out."], "structure": {"cell": {"a": 4.426, "b": 4.447, "c": 18.28}, "sites": [["Hf", "4i", 0, 0, 0.2509], ["Hf", "4j", 0.5, 0, 0.1276], ["Zr", "2a", 0, 0, 0], ["Zr", "4j", 0.5, 0, 0.3732], ["In", "2c", 0.5, 0.5, 0]], "relaxed_in": "r²SCAN", "starting_structure": "a calculated one from the Alexandria database"}, "values": {"plasma_frequency_eV": 2.91, "rms_fermi_velocity_1e5_m_per_s": 2.79, "resistivity_times_mean_free_path_1e-16_ohm_m2": 17.4, "lowest_plasma_frequency_eV": 2.5, "highest_plasma_frequency_eV": 3.11, "resistivity_times_mean_free_path_along_best_axis_1e-16_ohm_m2": 14.9, "resistivity_times_mean_free_path_along_worst_axis_1e-16_ohm_m2": 25.5}, "ground_state": {"method": "r²SCAN", "program": "dft", "energy_above_hull_meV_per_atom": 48, "magnetic_order": "none"}, "notes_on_the_results": {"notes": ["The plasma frequency is 3.11 eV along a, 3.09 along b and 2.50 along c, with a root mean square of 2.91. On their own k-mesh, these sums have 0.94 states per eV and atom at the Fermi level.", "The resistivity times λ is 14.9 × 10⁻¹⁶ Ω m² along b, 15.2 along a and 25.5 along c, with a harmonic mean of 17.4."]}, "run_times": {"this_property": ["r²SCAN single point with band energies (8 atoms, 243 k-points, bands at 82 k-points): 22 s on 4 vCPUs (AMD EPYC).", "r²SCAN single point with band energies, 4 runs (8 atoms, 243 k-points): from 15 s (bands at 484 k-points) to 24 s (bands at 320 k-points) on 16 vCPUs (AMD EPYC), summing to 77 s.", "BoltzTraP2, band interpolation and Boltzmann transport, 3 runs (8 atoms, 8 bands): from 3 s (82 irreducible k-points) to 5 s (484 irreducible k-points) on 4 vCPUs (AMD EPYC), summing to 11 s.", "Together these used 23 vCPU-minutes."]}}